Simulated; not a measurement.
{"property": "binding of a point defect to a dislocation", "host": "InP", "host_structure": "zinc-blende", "dislocation": "Lomer edge dislocation", "burgers_vector": "1/2⟨110⟩, 4.18 Å long", "line": "⟨110⟩", "glide_plane": "{001}", "core": "In core", "form": "5/7 ring (rings as seen along the line)", "defect": "interstitial Be", "series": ["Interstitials at the Lomer edge dislocation (In core) in InP, by defect", "Interstitial Be at the dislocations of InP, by dislocation"], "definition": "The defect's energy in the perfect crystal less that at its best place found at the core, each over the same cell without it, so that a positive value means attraction. The defect is defined by the atoms added and removed, and may take any shape. The main value has the Fermi level at the middle of each method's own gap, and on each side the charge that HSE06 makes stable there, among those found. The cores' own bands keep their filling.", "cell": "A periodic cell of 560 atoms, 16.7 Å long along the line, has two straight dislocations of opposite sign. Each lies 21 Å from the nearest other, and the cell was strained to cancel its mean stress, except along the line. The two cores are chemically unlike, and can carry opposite charges, which shifts each one's electrostatic potential. One dislocation takes the defect.", "method": "Plane-wave PAW DFT in our DFT code, at 0 K, with no vibrations or spin–orbit coupling. Every run has a cutoff of 330 eV (the middle of its fade, and below the program's default for many elements) and Gaussian smearing of 0.01 eV. r²SCAN relaxed the structures, at its own lattice. The values in HSE06 and a dielectric-dependent r²SCAN hybrid (10.3% exact exchange, which is 1/ε∞ in r²SCAN) are single points on those. Each supercell's energy follows our DFT code's search for lower electronic states, magnetic ones included. The reference is a perfect supercell of 576 atoms with the same length along the line. Forces are under 0.02 eV/Å, at the k-point (¼, ¼, ¼). Charged cells have Kumagai and Oba's correction, with r²SCAN's static permittivity (a mean of 12.7), and the two cells are aligned by the potential at the atoms farthest from the cores. A charge counts only where our own test finds its carriers bound to the defect, and not spread through the cell or along a core. A carrier that only a hybrid's own relaxation would trap is missed.", "search": "At the core the learned potential PET-MAD made 94 relaxations, from unlike hollows and other places and from random leaps. At each charge of the main search another learned potential relaxed 74 starts. In 216 more in all, the interstitial had changed places with a near atom. DFT relaxed 19 structures: the lowest of those, and at other charges its own lowest and some with a bond opened. The perfect crystal was searched likewise, with 6 in DFT.", "known_errors": "This kind of calculation missed its small check against measurements. In Si, r²SCAN binds neutral O 44% and neutral B 90% more strongly than measured, and neutral Au 53% more weakly, though measurements average over sites. A weaker check of sites, mostly against images of nitride alloys, passed with 9 of 10: in eight cases in GaN, AlN and diamond (four from one experiment) r²SCAN puts the solute on the observed side of the core, as its size alone would, and in GaN it picks the dislocation that gathers more Al, but not the one that gathers more Mg. Binding energies in other hosts, and the charge levels, are unchecked. In 15 repeats, a cell with 1.8 times the atoms changed r²SCAN's binding by 0.025 eV (3%) on average, and by up to 0.08 eV (20%) for a charged dopant in GaAs. In 5, a longer line changed it by 0.016 eV (1%) on average. In 29 random cases, two searches from different seeds, one twice as wide and neither with exchanges of atoms, gave main values within 0.05 eV in 25. For a vacancy and an interstitial in SiC they differed by 0.6 and 0.7 eV (19 and 66%). In 6 cases the energy at some charge differed by over 0.1 eV, so the other charges and the levels are less sure. On 67 bindings in 14 semiconductors, r²SCAN in VASP differed by 0.024 eV (2%) on average, and at most by 0.18 eV (43%), for Cu in InP. That leaves out five in which VASP ended in another spin state, and those in which it gave no value. In 58 tests of r²SCAN, PBEsol and RPBE on small cells, these settings gave forces within 0.5% of those at 600 eV with the default cores.", "doubts": ["A charged defect's binding here includes the electrostatic potential of a charged line, which depends on the distance to the other core, and in a real crystal on its screening.", "Some of these results are doubtful; see the notes after them."], "charge": {"at_the_core": 2, "in_the_perfect_crystal": 2}, "binding_energy_eV": {"r²SCAN": 1.43, "HSE06": 1.43, "dielectric-dependent r²SCAN hybrid": 1.4}, "by_charge": {"+3": {"r²SCAN at the core": "3 P at 2.10–2.17 Å, 1.0 μB, but not stable while the clean core is neutral, so the core itself may hold these carriers", "r²SCAN in the perfect crystal": "not calculated"}, "+2": {"r²SCAN at the core": "3 P at 2.10–2.16 Å, 0.0 μB", "r²SCAN in the perfect crystal": "3 P at 2.22 Å, 0.0 μB", "binding_eV": {"r²SCAN": 1.43, "HSE06": 1.43}}, "+1": {"r²SCAN at the core": "3 P at 2.11–2.17 Å, 1.0 μB", "r²SCAN in the perfect crystal": "3 P at 2.25 Å, 1.0 μB, and metastable, as freeing carriers to a band gains 0.12 eV"}, "0": {"r²SCAN at the core": "3 P at 2.13–2.17 Å, 0.0 μB, but not stable while the clean core is neutral, so the core itself may hold these carriers", "r²SCAN in the perfect crystal": "leaves electrons in a band"}, "−2": {"r²SCAN at the core": "leaves electrons in a band", "r²SCAN in the perfect crystal": "not calculated"}}, "charge_levels": {"about": "Transitions between the charges that count, in eV above the perfect crystal's valence edge, so with no shallow, hydrogen-like ones. HSE06 has only the charges that r²SCAN makes stable, or nearly so, in or near its gap, at the core or in the crystal. The core's are given only within the window in which the clean core stays neutral, as judged by the clean array's bands and by opening a bond to trap two carriers.", "r²SCAN": {"crystal's_gap": 1.03, "in_the_perfect_crystal": "none found", "window": [0.37, 0.61], "at_the_core": {"+2/+1": 0.52}, "binding_eV_with_the_Fermi_level_at_the_window's_ends": [1.43, 1.52]}, "HSE06": {"crystal's_gap": 1.36, "in_the_perfect_crystal": "none found", "window": [0.59, 0.91], "at_the_core": {"+2/+1": 0.77}, "binding_eV_with_the_Fermi_level_at_the_window's_ends": [1.43, 1.57]}}, "by_place": {"about": "r²SCAN's binding at each unlike place that it relaxed, with the charge +2 there and in the perfect crystal. ", "columns": ["x from the core's middle (Å)", "y", "the clean site's volume (% over the crystal's)", "nearest atoms", "binding (eV)"], "rows": [[-3.5, 0.9, 2.8, "3 P at 2.10–2.16 Å", 1.43], [-1.5, -4.4, -4.9, "3 P at 2.17–2.25 Å", 1.35], [-2.1, -2.3, 0.2, "3 P at 2.11–2.14 Å", 1.34], [-2.8, -1.3, 2.9, "3 P at 2.13–2.21 Å", 1.16], [-4.2, 1.8, 4.9, "3 P at 2.12–2.20 Å", 0.85], [-4.8, 1.0, 2.8, "3 P at 2.13–2.29 Å"]]}, "structures_in_r²SCAN": {"about": "Of the main states. Atoms are given in Å from the guest, with z along the line, and at the core y normal to {001}. The crystal's nearest neighbours are 2.56 Å apart. An interstitial's clean site is the six nearest atoms of the clean cell. A Löwdin charge depends on its basis, and suits only a comparison of the two places.", "clean_core": {"period_ang": 4.18, "in_8.35_ang_of_line": {"rings_of_3_4_5_or_7_atoms": {"5": 4, "7": 4}, "atoms_without_their_four_usual_neighbours": {"In bonded to 1 In and 3 P": 4}}, "shortest_and_longest_bonds_ang": {"In–P": [2.47, 2.79], "In–In": [2.74, 2.74]}, "least_and_greatest_bond_angle_deg": [99, 133]}, "at_the_core": {"ang_from_the_core's_middle": 3.6, "side": "away from the extra half-plane (stretched)", "clean_site's_Voronoi_volume_percent_over_the_crystal's": 2.8, "electron's_potential_energy_at_the_clean_site_over_the_far_atoms'_eV": 0.11, "nearest_atoms": "3 P at 2.10–2.16 Å", "host_atoms_that_moved_over_0.3_bonds": 1, "Lowdin_charge_e": 1.36, "moment_added_to_the_cell_muB": 0.0, "charge_correction_eV": 0.2, "atoms": ["Be 0.00 0.00 0.00", "P -1.11 1.79 0.00", "P 0.28 -1.00 -1.90", "P 0.29 -0.99 1.90", "In 3.22 -0.94 0.02", "In -3.42 0.51 0.00", "In -1.89 -2.53 2.09", "In -1.89 -2.53 -2.08", "In -0.85 3.35 -2.05", "In -0.85 3.35 2.06", "In 1.94 -2.92 -2.00", "In 1.94 -2.93 2.01", "In 0.93 0.33 -4.09", "In 0.94 0.33 4.09", "P 3.98 1.57 0.00", "P -3.83 -0.94 -2.08", "P -3.83 -0.94 2.09", "P -2.30 -3.97 0.00"]}, "in_the_perfect_crystal": {"nearest_atoms": "3 P at 2.22 Å", "host_atoms_that_moved_over_0.3_bonds": 0, "Lowdin_charge_e": 1.46, "moment_added_to_the_cell_muB": 0.0, "charge_correction_eV": 0.22, "atoms": ["Be 0.00 0.00 0.00", "P 1.92 0.99 -0.51", "P -0.30 -2.14 -0.51", "P -1.41 0.99 1.40", "In 2.28 -1.61 -0.56", "In 0.98 2.07 1.70", "In -1.63 -1.61 1.70", "P -1.55 1.10 -2.69", "In 0.85 1.96 -2.70", "In -1.56 -1.46 -2.70", "In -2.77 1.96 -0.62", "P -0.30 -2.37 3.69", "P 2.13 1.07 3.69", "P 3.35 -2.37 1.59", "In 2.11 -1.49 3.65"]}}, "notes_on_the_results": {"doubts": ["So whatever happens over about 5 Å from a core may owe more to the cell than to a lone dislocation."]}, "run_times": ["r²SCAN relaxation of the host alone in the dipole's cell, with a search for lower electronic states, in our DFT code (560 atoms): 52 s on one H200.", "a search of a defect's sites and shapes, with the learned potential PET-MAD, 2 runs (560 to 576 atoms): 192 to 466 s each on 16 vCPUs (AMD EPYC, Intel Xeon).", "r²SCAN relaxation of the defect in the dipole's cell, with a search for lower electronic states, in our DFT code, 19 runs (561 atoms): 50 to 152 s each on one H100.", "relaxations with a learned potential, and not DFT, 14 runs (561 to 577 atoms): 6 to 26 s each on one shared H100.", "r²SCAN relaxation of the host after the guest has left, in the dipole's cell, with a search for lower electronic states, in our DFT code, 8 runs (560 atoms): 48 to 74 s each on one H100.", "HSE06 single point of the defect in the dipole's cell, with a search for lower electronic states, in our DFT code, 4 runs (561 atoms): 118 to 130 s each on one H100.", "HSE06 single point of the host alone in the dipole's cell, with a search for lower electronic states, in our DFT code (560 atoms): 99 s on one H200.", "r²SCAN relaxation of carriers that the clean core traps, in the dipole's cell, with a search for lower electronic states, in our DFT code (560 atoms): 52 s on one H200.", "HSE06 single point of carriers that the clean core traps, in the dipole's cell, with a search for lower electronic states, in our DFT code (560 atoms): 107 s on one H100.", "r²SCAN relaxation of carriers that the clean core traps, in the dipole's cell, with a search for lower electronic states, in our DFT code (560 atoms): 63 s on one H100.", "dielectric-dependent r²SCAN hybrid single point of the defect in the dipole's cell, with a search for lower electronic states, in our DFT code (561 atoms): 146 s on one H100.", "dielectric-dependent r²SCAN hybrid single point of the host alone in the dipole's cell, with a search for lower electronic states, in our DFT code (560 atoms): 132 s on one H200.", "r²SCAN relaxation of the host alone in the perfect supercell, with a search for lower electronic states, in our DFT code (576 atoms): 46 s on one H100.", "r²SCAN relaxation of the defect in the perfect supercell, with a search for lower electronic states, in our DFT code, 6 runs (577 atoms): 51 to 409 s each on one H100.", "HSE06 single point of the defect in the perfect supercell, with a search for lower electronic states, in our DFT code, 2 runs (577 atoms): 123 to 148 s each on one H100.", "HSE06 single point of the host alone in the perfect supercell, with a search for lower electronic states, in our DFT code (576 atoms): 111 s on one H200.", "dielectric-dependent r²SCAN hybrid single point of the defect in the perfect supercell, with a search for lower electronic states, in our DFT code (577 atoms): 166 s on one H100.", "dielectric-dependent r²SCAN hybrid single point of the host alone in the perfect supercell, with a search for lower electronic states, in our DFT code (576 atoms): 148 s on one H200."]}